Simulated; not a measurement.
{"formula": "Pd3GaSn", "space_group": "P2_1/m", "property": "Bader charges", "method": {"name": "r²SCAN, with Bader's analysis of the density", "program": "our DFT code", "known_error": "In our tests on over 100 crystals, our DFT code's and VASP's mean charges of an element differed by 0.01 e in the median, and by about 0.3 e at most, in perchlorates, where our DFT code's match a calculation with all the electrons."}, "notes": ["Sites are numbered by element in the order of the structure's list, and are given only where an element's atoms differ by 0.05 e or more.", "A Bader charge is not an oxidation state: in a salt it's usually smaller, and in an alloy it also counts how the atoms share the space.", "Our own script averages the atoms' charges, and gives any maximum of the density on a bond between two like atoms of a non-metal or metalloid to those atoms.", "Electrons between the atoms, as in an electride, count as an atom's unless the density has a maximum there.", "The values leave out spin–orbit coupling."], "caution": "The crystal's structure or ground state is in some doubt; see the notes after the results.", "values": {"mean_charges_e": {"Pd": -0.41, "Ga": 0.6, "Sn": 0.61}, "charges_of_unlike_sites_e": {"Pd1": -0.46, "Pd2": -0.43, "Pd3": -0.32}, "mean_basin_volumes_Å3": {"Pd": 17.4, "Ga": 11.9, "Sn": 17.4}}, "structure": {"cell": {"a": 7.221, "b": 3.119, "c": 7.511, "beta": 105.09}, "sites": [["Pd", "2e", 0.1603, 0.25, 0.0978], ["Pd", "2e", 0.1955, 0.25, 0.4902], ["Pd", "2e", 0.6601, 0.25, 0.1408], ["Ga", "2e", 1.0401, 0.25, 0.7488], ["Sn", "2e", 0.5652, 0.25, 0.7033]], "relaxed_in": "r²SCAN", "starting_structure": "a calculated one from the Alexandria database"}, "ground_state": {"method": "r²SCAN", "program": "our DFT code", "energy_above_hull_meV_per_atom": 80, "magnetic_order": "none"}, "notes_on_the_results": {"notes": ["The remaining notes are on the crystal's structure and ground state.", "The crystal's relaxation moved far from the starting structure."]}, "run_times": {"this_property": ["Our DFT code, r²SCAN single point with Bader charges (10 atoms, 528 k-points): 25 s on 16 vCPUs (Intel Xeon)."]}}